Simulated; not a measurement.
{"formula": "Ti2NiPdCu2In2", "space_group": "P-4m2", "property": "optical response and colour of a metal", "method": {"name": "r²SCAN", "program": "dft", "known_error": "In our tests on 21 metals, its reflectance near 633 nm missed the measured one by 4 percentage points in the median, but by 19 to 28 in copper, TiN and AuAl₂, and in an earlier test by 38 in VN."}, "notes": ["The spectrum is that of independent particles, without local fields or spin–orbit coupling. The free electrons' damping isn't calculated, but taken as 0.1 eV. The transitions between bands are smeared by 0.1 eV, and their lifetimes, which would smooth peaks and dips, are left out.", "A reflectance is a flat surface's at normal incidence, and the colour is that of its mirror reflection in daylight. They and ε are means over polarisations. The film is free-standing and has that mean ε, and the sunlight is AM1.5G. The sphere is far smaller than the wavelength, and a value for a range is a mean over photon energy. The dip is the lowest clear local minimum from 390 to 750 nm, and its place is only rough.", "r²SCAN puts the filled d bands of Cu too high, so any transitions from them begin too low, in a true metal by some tenths of an eV.", "The lowest plasmon is taken as the first energy at which ε₁ rises through zero with an ε₂ under 2, or under 5 if that zero is sharp. The strongest peak of energy loss can lie far higher. Over 8 eV ε₁ often grazes zero, so the plasmon can be many eV wide, and another zero could have counted. Its energy hasn't been tested against measurement."], "values": {"unscreened_plasma_energy_of_free_electrons_eV": 3.12, "least_unscreened_plasma_energy_over_polarisations_eV": 3.05, "polarisation_of_plasmon_and_onset": "none, as they are those of the mean ε", "lowest_plasmon_eV": 13.5, "interband_onset_eV": null, "reflectance_percent": {"450 nm": 41, "550 nm": 43, "633 nm": 41, "650 nm": 42}, "permittivity_at_633_nm": {"ε1": 5.4, "ε2": 13}, "dip_in_reflectance": {"wavelength_nm": 460, "reflectance_percent": 41}, "interband_ε2": {"0.5 eV": 27, "0.75 eV": 33, "1 eV": 41, "1.25 eV": 31, "1.5 eV": 19, "2 eV": 13, "3 eV": 20, "5 eV": 9.4}, "colour_CIELAB": {"L*": 71, "a*": -2, "b*": 0, "C*": 2}, "sunlight_absorbed_by_an_opaque_piece_percent": 49, "daylight_through_a_10_nm_film_percent": 30, "width_of_hyperbolic_range_eV": 0.0, "absorption_of_a_small_sphere_in_water_um2_per_um3": {"400 to 700 nm": 11, "700 to 1350 nm": 6.1}, "mean_interband_ε2_from_800_to_2500_nm": 32}, "structure": {"cell": {"a": 4.368, "c": 6.306}, "sites": [["Ti", "2g", 0, 0.5, 0.2386], ["Ni", "1a", 0, 0, 0], ["Pd", "1c", 0.5, 0.5, 0.5], ["Cu", "1b", 0.5, 0.5, 0], ["Cu", "1d", 0, 0, 0.5], ["In", "2g", 0, 0.5, 0.758]], "relaxed_in": "r²SCAN", "starting_structure": "a calculated one from the Open Quantum Materials Database"}, "ground_state": {"method": "r²SCAN", "program": "dft", "energy_above_hull_meV_per_atom": 26, "magnetic_order": "none"}, "notes_on_the_results": {"notes": ["The free electrons' plasma energy is 3.12 eV (3.2 across c and 3.0 along c). The mean ε₁ first rises through zero at 0.42 eV, but with an ε₂ of 28 that is too damped to count as a plasmon. The lowest zero that is sharp, or has little loss, is the plasmon at 13.50 eV.", "Up to 8 eV, the mean ε₂ of the transitions between bands has local peaks of 41 at 1.0 eV and 21 at 3.2 eV. It is already over 1 at 0.3 eV, the lowest energy that is looked at, so no onset is given. A clear window, in which it stays under 1 just above the plasmon, is looked for only where the plasmon lies under 5 eV.", "Between 0.5 and 5 eV, a small sphere of it in water absorbs with its most prominent peak at 2.60 eV, where its cross-section for each volume is 13 μm² per μm³ and ε is 6.3 + 13i for the polarisation that absorbs most. By 5 eV that cross-section has risen further, to 57. The sphere's plasmon needs ε₁ near −3.5 and a small ε₂.", "From 3.48 eV to 3.88 eV, ε₁ is negative for one polarisation and positive for another, and that is the widest of several such stretches. But to count as hyperbolic it has to be larger in size than ε₂ in both, and no such range is 0.05 eV wide. Within that stretch it comes nearest at 3.73 eV, where ε is −0.64 + 15i across c and 0.54 + 15i along c."]}, "run_times": {"this_property": ["r²SCAN single point with independent-particle optics (8 atoms, 490 k-points, 245-point k-mesh for the optics, 122 bands, k·p interpolation between the k-points): 79 s on 4 vCPUs (AMD EPYC)."]}}